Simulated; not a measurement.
{"series": "insertion in a surface bond, as the reaction changes (crystal: Si; face: (110); cover of the other sites: H; at a surface Si atom)", "what_changes": "the reaction", "about": "These values are gathered from the members' own records, and the series may have further members that aren't given here. A pair of members is compared in the methods that have both. The methods disagree on it if two put it in opposite orders, each by more than any stated margin, and it's otherwise too close to tell if one is within that margin. Signs are counted likewise. A percentage is null where the mean size is within the margin. Agreement between methods doesn't show that they're right.", "quantities": [{"quantity": "the barrier from the lowest earlier minimum on the surface to the saddle, in eV", "methods_and_checks": ["Plane-wave PAW DFT on slabs in the DFT code, with no zero-point terms. A learned potential proposed the structures, r²SCAN+rVV10 converged them, and any other method is a single point on those. This sort of step hasn't been checked against measurements. Where 17 of our saddles' energies from the gas were set against experiments, mostly for small molecules on silicon and metals, r²SCAN+rVV10 was off by 0.38 eV on average (70% of their mean size), and too low in 16. On the same structures the error was 0.30 eV (55%) in rev-vdW-DF2, 0.28 eV (51%) in RPBE. RPBE has no dispersion term, so can put a state that dispersion binds, as it does a large adsorbed molecule, far too high. The methods' agreement is therefore also counted without it. A value “on a cluster” is a hybrid's on the slab, corrected to the named method on a cluster that is cut from it, and so isn't independent of that hybrid's."], "members": [{"member": "GeCl₂(g) + H* → GeHCl₂*", "r²SCAN+rVV10": 1.25, "CCSD(T) on a cluster": 1.37, "HSE06-D3(BJ)": 1.29, "rev-vdW-DF2": 1.36, "RPBE": 1.45, "ωB97M-V": 1.45}, {"member": "GeH₂(g) + H* → GeH₃*", "r²SCAN+rVV10": 0.16, "CCSD(T) on a cluster": 0.23, "HSE06-D3(BJ)": 0.21, "rev-vdW-DF2": 0.25, "RPBE": 0.26, "ωB97M-V": 0.29}, {"member": "SiCl₂(g) + H* → SiHCl₂*", "r²SCAN+rVV10": 0.57, "CCSD(T) on a cluster": 0.72, "HSE06-D3(BJ)": 0.61, "rev-vdW-DF2": 0.7, "RPBE": 0.73, "ωB97M-V": 0.8}, {"member": "SiHCl(g) + H* → SiH₂Cl*", "r²SCAN+rVV10": 0.1, "CCSD(T) on a cluster": 0.22, "HSE06-D3(BJ)": 0.15, "rev-vdW-DF2": 0.19, "RPBE": 0.18, "ωB97M-V": 0.26}, {"member": "SiHSiH₃(g) + H* → SiH₂(SiH₃)*", "note": "A path with no barrier was found."}, {"member": "SiH₂(g) + H* → SiH₃*", "note": "A path with no barrier was found."}], "agreement": {"margin": 0.03, "all methods but CCSD(T) on a cluster and RPBE": {"on_each_member's_sign": {"agree": 4, "disagree": 0}, "on_each_pair's_order": {"agree": 5, "disagree": 0, "too_close_to_tell": 1}}, "all methods": {"on_each_member's_sign": {"agree": 4, "disagree": 0}, "on_each_pair's_order": {"agree": 5, "disagree": 0, "too_close_to_tell": 1}}, "HSE06-D3(BJ) against r²SCAN+rVV10": {"on_each_member's_sign": {"agree": 4, "disagree": 0}, "on_each_pair's_order": {"agree": 6, "disagree": 0}, "mean_difference": 0.045, "mean_absolute_difference_as_percent_of_the_mean_size": 8.7, "mean_absolute_difference_in_changes_between_members_as_percent_of_their_mean_size": 1.0}, "rev-vdW-DF2 against r²SCAN+rVV10": {"on_each_member's_sign": {"agree": 4, "disagree": 0}, "on_each_pair's_order": {"agree": 6, "disagree": 0}, "mean_difference": 0.105, "mean_absolute_difference_as_percent_of_the_mean_size": 20.2, "mean_absolute_difference_in_changes_between_members_as_percent_of_their_mean_size": 3.6}, "ωB97M-V against r²SCAN+rVV10": {"on_each_member's_sign": {"agree": 4, "disagree": 0}, "on_each_pair's_order": {"agree": 5, "disagree": 0, "too_close_to_tell": 1}, "mean_difference": 0.18, "mean_absolute_difference_as_percent_of_the_mean_size": 34.6, "mean_absolute_difference_in_changes_between_members_as_percent_of_their_mean_size": 8.8}, "CCSD(T) on a cluster against r²SCAN+rVV10": {"on_each_member's_sign": {"agree": 4, "disagree": 0}, "on_each_pair's_order": {"agree": 5, "disagree": 0, "too_close_to_tell": 1}, "mean_difference": 0.115, "mean_absolute_difference_as_percent_of_the_mean_size": 22.1, "mean_absolute_difference_in_changes_between_members_as_percent_of_their_mean_size": 6.2}, "RPBE against r²SCAN+rVV10": {"on_each_member's_sign": {"agree": 4, "disagree": 0}, "on_each_pair's_order": {"agree": 6, "disagree": 0}, "mean_difference": 0.135, "mean_absolute_difference_as_percent_of_the_mean_size": 26.0, "mean_absolute_difference_in_changes_between_members_as_percent_of_their_mean_size": 10.9}}}, {"quantity": "the largest rise on the whole way from the reactants to the products, any desorption included, in eV", "methods_and_checks": ["Plane-wave PAW DFT on slabs in the DFT code, with no zero-point terms. A learned potential proposed the structures, r²SCAN+rVV10 converged them, and any other method is a single point on those. This sort of step hasn't been checked against measurements. Where 17 of our saddles' energies from the gas were set against experiments, mostly for small molecules on silicon and metals, r²SCAN+rVV10 was off by 0.38 eV on average (70% of their mean size), and too low in 16. On the same structures the error was 0.30 eV (55%) in rev-vdW-DF2, 0.28 eV (51%) in RPBE. RPBE has no dispersion term, so can put a state that dispersion binds, as it does a large adsorbed molecule, far too high. The methods' agreement is therefore also counted without it. A value “on a cluster” is a hybrid's on the slab, corrected to the named method on a cluster that is cut from it, and so isn't independent of that hybrid's."], "members": [{"member": "GeCl₂(g) + H* → GeHCl₂*", "r²SCAN+rVV10": 1.25, "CCSD(T) on a cluster": 1.37, "HSE06-D3(BJ)": 1.29, "rev-vdW-DF2": 1.36, "RPBE": 1.54, "ωB97M-V": 1.45}, {"member": "GeH₂(g) + H* → GeH₃*", "r²SCAN+rVV10": 0.16, "CCSD(T) on a cluster": 0.23, "HSE06-D3(BJ)": 0.21, "rev-vdW-DF2": 0.25, "RPBE": 0.26, "ωB97M-V": 0.29}, {"member": "SiCl₂(g) + H* → SiHCl₂*", "r²SCAN+rVV10": 0.57, "CCSD(T) on a cluster": 0.72, "HSE06-D3(BJ)": 0.61, "rev-vdW-DF2": 0.7, "RPBE": 0.81, "ωB97M-V": 0.8}, {"member": "SiHCl(g) + H* → SiH₂Cl*", "r²SCAN+rVV10": 0.1, "CCSD(T) on a cluster": 0.22, "HSE06-D3(BJ)": 0.15, "rev-vdW-DF2": 0.19, "RPBE": 0.18, "ωB97M-V": 0.26}, {"member": "SiHSiH₃(g) + H* → SiH₂(SiH₃)*", "note": "No saddle was found. Its own record lists a doubt.", "r²SCAN+rVV10": 0.0}, {"member": "SiH₂(g) + H* → SiH₃*", "note": "A path with no barrier was found. The rise from the adsorbed complex is unknown."}], "agreement": {"margin": 0.03, "all methods but CCSD(T) on a cluster and RPBE": {"on_each_member's_sign": {"agree": 4, "disagree": 0}, "on_each_pair's_order": {"agree": 5, "disagree": 0, "too_close_to_tell": 1}}, "all methods": {"on_each_member's_sign": {"agree": 4, "disagree": 0}, "on_each_pair's_order": {"agree": 5, "disagree": 0, "too_close_to_tell": 1}}, "HSE06-D3(BJ) against r²SCAN+rVV10": {"on_each_member's_sign": {"agree": 4, "disagree": 0}, "on_each_pair's_order": {"agree": 6, "disagree": 0}, "mean_difference": 0.045, "mean_absolute_difference_as_percent_of_the_mean_size": 8.7, "mean_absolute_difference_in_changes_between_members_as_percent_of_their_mean_size": 1.0}, "rev-vdW-DF2 against r²SCAN+rVV10": {"on_each_member's_sign": {"agree": 4, "disagree": 0}, "on_each_pair's_order": {"agree": 6, "disagree": 0}, "mean_difference": 0.105, "mean_absolute_difference_as_percent_of_the_mean_size": 20.2, "mean_absolute_difference_in_changes_between_members_as_percent_of_their_mean_size": 3.6}, "ωB97M-V against r²SCAN+rVV10": {"on_each_member's_sign": {"agree": 4, "disagree": 0}, "on_each_pair's_order": {"agree": 5, "disagree": 0, "too_close_to_tell": 1}, "mean_difference": 0.18, "mean_absolute_difference_as_percent_of_the_mean_size": 34.6, "mean_absolute_difference_in_changes_between_members_as_percent_of_their_mean_size": 8.8}, "CCSD(T) on a cluster against r²SCAN+rVV10": {"on_each_member's_sign": {"agree": 4, "disagree": 0}, "on_each_pair's_order": {"agree": 5, "disagree": 0, "too_close_to_tell": 1}, "mean_difference": 0.115, "mean_absolute_difference_as_percent_of_the_mean_size": 22.1, "mean_absolute_difference_in_changes_between_members_as_percent_of_their_mean_size": 6.2}, "RPBE against r²SCAN+rVV10": {"on_each_member's_sign": {"agree": 4, "disagree": 0}, "on_each_pair's_order": {"agree": 6, "disagree": 0}, "mean_difference": 0.178, "mean_absolute_difference_as_percent_of_the_mean_size": 34.1, "mean_absolute_difference_in_changes_between_members_as_percent_of_their_mean_size": 19.9}}}, {"quantity": "the saddle's energy from the gas, in eV", "methods_and_checks": ["Plane-wave PAW DFT on slabs in the DFT code, with no zero-point terms. A learned potential proposed the structures, r²SCAN+rVV10 converged them, and any other method is a single point on those. This sort of step hasn't been checked against measurements. Where 17 of our saddles' energies from the gas were set against experiments, mostly for small molecules on silicon and metals, r²SCAN+rVV10 was off by 0.38 eV on average (70% of their mean size), and too low in 16. On the same structures the error was 0.30 eV (55%) in rev-vdW-DF2, 0.28 eV (51%) in RPBE. RPBE has no dispersion term, so can put a state that dispersion binds, as it does a large adsorbed molecule, far too high. The methods' agreement is therefore also counted without it. A value “on a cluster” is a hybrid's on the slab, corrected to the named method on a cluster that is cut from it, and so isn't independent of that hybrid's."], "members": [{"member": "GeCl₂(g) + H* → GeHCl₂*", "r²SCAN+rVV10": 0.73, "CCSD(T) on a cluster": 0.92, "HSE06-D3(BJ)": 0.62, "rev-vdW-DF2": 0.87, "RPBE": 1.54, "ωB97M-V": 0.99}, {"member": "GeH₂(g) + H* → GeH₃*", "r²SCAN+rVV10": -0.76, "CCSD(T) on a cluster": -0.46, "HSE06-D3(BJ)": -0.75, "rev-vdW-DF2": -0.57, "RPBE": -0.1, "ωB97M-V": -0.38}, {"member": "SiCl₂(g) + H* → SiHCl₂*", "r²SCAN+rVV10": 0.05, "CCSD(T) on a cluster": 0.35, "HSE06-D3(BJ)": -0.05, "rev-vdW-DF2": 0.21, "RPBE": 0.81, "ωB97M-V": 0.42}, {"member": "SiHCl(g) + H* → SiH₂Cl*", "r²SCAN+rVV10": -0.67, "CCSD(T) on a cluster": -0.31, "HSE06-D3(BJ)": -0.71, "rev-vdW-DF2": -0.51, "RPBE": 0.0, "ωB97M-V": -0.28}, {"member": "SiHSiH₃(g) + H* → SiH₂(SiH₃)*", "note": "A path with no barrier was found."}, {"member": "SiH₂(g) + H* → SiH₃*", "note": "A path with no barrier was found."}], "agreement": {"margin": 0.03, "all methods but CCSD(T) on a cluster and RPBE": {"on_each_member's_sign": {"agree": 3, "disagree": 1}, "on_each_pair's_order": {"agree": 6, "disagree": 0}}, "all methods": {"on_each_member's_sign": {"agree": 2, "disagree": 1, "too_close_to_tell": 1}, "on_each_pair's_order": {"agree": 6, "disagree": 0}}, "HSE06-D3(BJ) against r²SCAN+rVV10": {"on_each_member's_sign": {"agree": 3, "disagree": 1}, "on_each_pair's_order": {"agree": 6, "disagree": 0}, "mean_difference": -0.06, "mean_absolute_difference_as_percent_of_the_mean_size": 11.8, "mean_absolute_difference_in_changes_between_members_as_percent_of_their_mean_size": 8.1}, "rev-vdW-DF2 against r²SCAN+rVV10": {"on_each_member's_sign": {"agree": 4, "disagree": 0}, "on_each_pair's_order": {"agree": 6, "disagree": 0}, "mean_difference": 0.163, "mean_absolute_difference_as_percent_of_the_mean_size": 29.4, "mean_absolute_difference_in_changes_between_members_as_percent_of_their_mean_size": 2.9}, "ωB97M-V against r²SCAN+rVV10": {"on_each_member's_sign": {"agree": 4, "disagree": 0}, "on_each_pair's_order": {"agree": 6, "disagree": 0}, "mean_difference": 0.35, "mean_absolute_difference_as_percent_of_the_mean_size": 63.3, "mean_absolute_difference_in_changes_between_members_as_percent_of_their_mean_size": 7.7}, "CCSD(T) on a cluster against r²SCAN+rVV10": {"on_each_member's_sign": {"agree": 4, "disagree": 0}, "on_each_pair's_order": {"agree": 6, "disagree": 0}, "mean_difference": 0.288, "mean_absolute_difference_as_percent_of_the_mean_size": 52.0, "mean_absolute_difference_in_changes_between_members_as_percent_of_their_mean_size": 9.8}, "RPBE against r²SCAN+rVV10": {"on_each_member's_sign": {"agree": 3, "disagree": 0, "too_close_to_tell": 1}, "on_each_pair's_order": {"agree": 6, "disagree": 0}, "mean_difference": 0.725, "mean_absolute_difference_as_percent_of_the_mean_size": 131.2, "mean_absolute_difference_in_changes_between_members_as_percent_of_their_mean_size": 10.4}}}, {"quantity": "the adsorption energy, in eV", "methods_and_checks": ["Plane-wave PAW DFT on slabs in the DFT code, with no zero-point terms. A learned potential proposed the structures, r²SCAN+rVV10 converged them, and any other method is a single point on those. This sort of step hasn't been checked against measurements. Where 17 of our saddles' energies from the gas were set against experiments, mostly for small molecules on silicon and metals, r²SCAN+rVV10 was off by 0.38 eV on average (70% of their mean size), and too low in 16. On the same structures the error was 0.30 eV (55%) in rev-vdW-DF2, 0.28 eV (51%) in RPBE. RPBE has no dispersion term, so can put a state that dispersion binds, as it does a large adsorbed molecule, far too high. The methods' agreement is therefore also counted without it. A value “on a cluster” is a hybrid's on the slab, corrected to the named method on a cluster that is cut from it, and so isn't independent of that hybrid's."], "members": [{"member": "GeCl₂(g) + H* → GeHCl₂*", "r²SCAN+rVV10": -0.52, "CCSD(T) on a cluster": -0.45, "HSE06-D3(BJ)": -0.66, "rev-vdW-DF2": -0.49, "RPBE": 0.09, "ωB97M-V": -0.46}, {"member": "GeH₂(g) + H* → GeH₃*", "r²SCAN+rVV10": -0.92, "CCSD(T) on a cluster": -0.69, "HSE06-D3(BJ)": -0.96, "rev-vdW-DF2": -0.82, "RPBE": -0.35, "ωB97M-V": -0.67}, {"member": "SiCl₂(g) + H* → SiHCl₂*", "r²SCAN+rVV10": -0.52, "CCSD(T) on a cluster": -0.37, "HSE06-D3(BJ)": -0.65, "rev-vdW-DF2": -0.49, "RPBE": 0.08, "ωB97M-V": -0.38}, {"member": "SiHCl(g) + H* → SiH₂Cl*", "r²SCAN+rVV10": -0.77, "CCSD(T) on a cluster": -0.53, "HSE06-D3(BJ)": -0.87, "rev-vdW-DF2": -0.69, "RPBE": -0.19, "ωB97M-V": -0.55}, {"member": "SiH₂(g) + H* → SiH₃*", "note": "Its own record lists a doubt.", "r²SCAN+rVV10": -1.18, "CCSD(T) on a cluster": -0.82, "HSE06-D3(BJ)": -1.22, "rev-vdW-DF2": -1.08, "RPBE": -0.64, "ωB97M-V": -0.84}], "agreement": {"margin": 0.03, "all methods but CCSD(T) on a cluster and RPBE": {"on_each_member's_sign": {"agree": 5, "disagree": 0}, "on_each_pair's_order": {"agree": 9, "disagree": 0, "too_close_to_tell": 1}}, "all methods": {"on_each_member's_sign": {"agree": 3, "disagree": 2}, "on_each_pair's_order": {"agree": 9, "disagree": 0, "too_close_to_tell": 1}}, "HSE06-D3(BJ) against r²SCAN+rVV10": {"on_each_member's_sign": {"agree": 5, "disagree": 0}, "on_each_pair's_order": {"agree": 9, "disagree": 0, "too_close_to_tell": 1}, "mean_difference": -0.09, "mean_absolute_difference_as_percent_of_the_mean_size": 11.5, "mean_absolute_difference_in_changes_between_members_as_percent_of_their_mean_size": 16.9}, "rev-vdW-DF2 against r²SCAN+rVV10": {"on_each_member's_sign": {"agree": 5, "disagree": 0}, "on_each_pair's_order": {"agree": 9, "disagree": 0, "too_close_to_tell": 1}, "mean_difference": 0.068, "mean_absolute_difference_as_percent_of_the_mean_size": 8.7, "mean_absolute_difference_in_changes_between_members_as_percent_of_their_mean_size": 12.2}, "ωB97M-V against r²SCAN+rVV10": {"on_each_member's_sign": {"agree": 5, "disagree": 0}, "on_each_pair's_order": {"agree": 9, "disagree": 0, "too_close_to_tell": 1}, "mean_difference": 0.202, "mean_absolute_difference_as_percent_of_the_mean_size": 25.8, "mean_absolute_difference_in_changes_between_members_as_percent_of_their_mean_size": 39.0}, "CCSD(T) on a cluster against r²SCAN+rVV10": {"on_each_member's_sign": {"agree": 5, "disagree": 0}, "on_each_pair's_order": {"agree": 9, "disagree": 0, "too_close_to_tell": 1}, "mean_difference": 0.21, "mean_absolute_difference_as_percent_of_the_mean_size": 26.9, "mean_absolute_difference_in_changes_between_members_as_percent_of_their_mean_size": 39.0}, "RPBE against r²SCAN+rVV10": {"on_each_member's_sign": {"agree": 3, "disagree": 2}, "on_each_pair's_order": {"agree": 9, "disagree": 0, "too_close_to_tell": 1}, "mean_difference": 0.58, "mean_absolute_difference_as_percent_of_the_mean_size": 74.2, "mean_absolute_difference_in_changes_between_members_as_percent_of_their_mean_size": 9.9}}}, {"quantity": "the reaction energy, in eV", "methods_and_checks": ["Plane-wave PAW DFT on slabs in the DFT code, with no zero-point terms. A learned potential proposed the structures, r²SCAN+rVV10 converged them, and any other method is a single point on those. This sort of step hasn't been checked against measurements. Where 17 of our saddles' energies from the gas were set against experiments, mostly for small molecules on silicon and metals, r²SCAN+rVV10 was off by 0.38 eV on average (70% of their mean size), and too low in 16. On the same structures the error was 0.30 eV (55%) in rev-vdW-DF2, 0.28 eV (51%) in RPBE. RPBE has no dispersion term, so can put a state that dispersion binds, as it does a large adsorbed molecule, far too high. The methods' agreement is therefore also counted without it. A value “on a cluster” is a hybrid's on the slab, corrected to the named method on a cluster that is cut from it, and so isn't independent of that hybrid's."], "members": [{"member": "GeCl₂(g) + H* → GeHCl₂*", "r²SCAN+rVV10": -0.94, "CCSD(T) on a cluster": -0.91, "HSE06-D3(BJ)": -1.09, "rev-vdW-DF2": -0.62, "RPBE": 0.02, "ωB97M-V": -0.82}, {"member": "GeH₂(g) + H* → GeH₃*", "r²SCAN+rVV10": -2.19, "CCSD(T) on a cluster": -2.03, "HSE06-D3(BJ)": -2.24, "rev-vdW-DF2": -1.9, "RPBE": -1.48, "ωB97M-V": -1.94}, {"member": "SiCl₂(g) + H* → SiHCl₂*", "r²SCAN+rVV10": -1.92, "CCSD(T) on a cluster": -1.83, "HSE06-D3(BJ)": -2.05, "rev-vdW-DF2": -1.61, "RPBE": -1.0, "ωB97M-V": -1.7}, {"member": "SiHCl(g) + H* → SiH₂Cl*", "r²SCAN+rVV10": -2.46, "CCSD(T) on a cluster": -2.29, "HSE06-D3(BJ)": -2.55, "rev-vdW-DF2": -2.18, "RPBE": -1.7, "ωB97M-V": -2.2}, {"member": "SiHSiH₃(g) + H* → SiH₂(SiH₃)*", "note": "Its own record lists a doubt.", "r²SCAN+rVV10": -2.9, "CCSD(T) on a cluster": -2.77, "HSE06-D3(BJ)": -3.04, "rev-vdW-DF2": -2.68, "RPBE": -2.11, "ωB97M-V": -2.69}, {"member": "SiH₂(g) + H* → SiH₃*", "note": "Its own record lists a doubt.", "r²SCAN+rVV10": -2.89, "CCSD(T) on a cluster": -2.66, "HSE06-D3(BJ)": -2.95, "rev-vdW-DF2": -2.65, "RPBE": -2.28, "ωB97M-V": -2.6}], "agreement": {"margin": 0.03, "all methods but CCSD(T) on a cluster and RPBE": {"on_each_member's_sign": {"agree": 6, "disagree": 0}, "on_each_pair's_order": {"agree": 14, "disagree": 0, "too_close_to_tell": 1}}, "all methods": {"on_each_member's_sign": {"agree": 5, "disagree": 0, "too_close_to_tell": 1}, "on_each_pair's_order": {"agree": 14, "disagree": 1}}, "HSE06-D3(BJ) against r²SCAN+rVV10": {"on_each_member's_sign": {"agree": 6, "disagree": 0}, "on_each_pair's_order": {"agree": 14, "disagree": 0, "too_close_to_tell": 1}, "mean_difference": -0.103, "mean_absolute_difference_as_percent_of_the_mean_size": 4.7, "mean_absolute_difference_in_changes_between_members_as_percent_of_their_mean_size": 6.0}, "rev-vdW-DF2 against r²SCAN+rVV10": {"on_each_member's_sign": {"agree": 6, "disagree": 0}, "on_each_pair's_order": {"agree": 14, "disagree": 0, "too_close_to_tell": 1}, "mean_difference": 0.277, "mean_absolute_difference_as_percent_of_the_mean_size": 12.5, "mean_absolute_difference_in_changes_between_members_as_percent_of_their_mean_size": 5.5}, "ωB97M-V against r²SCAN+rVV10": {"on_each_member's_sign": {"agree": 6, "disagree": 0}, "on_each_pair's_order": {"agree": 14, "disagree": 0, "too_close_to_tell": 1}, "mean_difference": 0.225, "mean_absolute_difference_as_percent_of_the_mean_size": 10.2, "mean_absolute_difference_in_changes_between_members_as_percent_of_their_mean_size": 7.9}, "CCSD(T) on a cluster against r²SCAN+rVV10": {"on_each_member's_sign": {"agree": 6, "disagree": 0}, "on_each_pair's_order": {"agree": 14, "disagree": 0, "too_close_to_tell": 1}, "mean_difference": 0.135, "mean_absolute_difference_as_percent_of_the_mean_size": 6.1, "mean_absolute_difference_in_changes_between_members_as_percent_of_their_mean_size": 9.8}, "RPBE against r²SCAN+rVV10": {"on_each_member's_sign": {"agree": 5, "disagree": 0, "too_close_to_tell": 1}, "on_each_pair's_order": {"agree": 14, "disagree": 0, "too_close_to_tell": 1}, "mean_difference": 0.792, "mean_absolute_difference_as_percent_of_the_mean_size": 35.7, "mean_absolute_difference_in_changes_between_members_as_percent_of_their_mean_size": 18.6}}}]}